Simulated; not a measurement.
{"formula": "BaSrS2", "space_group": "R-3m", "property": "orbital make-up of the electronic states", "method": {"name": "r²SCAN+rVV10, with Löwdin's projections of the states", "program": "our DFT code", "known_error": "In our tests on 61 crystals, our DFT code and VASP agreed within 0.05 eV on a centre and 1 point on a share nine times in ten, but another choice of orbitals often changes a share by 10 to 60% of itself, and typically moves a centre by 0.1 eV, or by 0.3 for an early metal's d and 0.7 for a metal's p."}, "notes": ["Our DFT code projects the states on free atoms' orbitals, made orthogonal by Löwdin's method, and our own script averages over energy, so counts and shares are approximate.", "A shell's centre is the mean energy of the middle 80% of its filled states, over all its element's atoms, and its marks are the means around their 10% and 90% points. Its count includes its share of the bonds, so a formally empty shell has one too.", "Energies are from the valence-band top, and states are counted down to −17 eV. A shell may have gaps between its marks, so its centre is a mean and needn't be a level. Weight in a distant band can pull a mark far out, and the centre too.", "The shares of the highest filled and the lowest empty state are means over any states that are degenerate with them. Those within 0.3 eV can differ, since a flatter band nearby can outweigh that state.", "The rest of the states lies in shells that aren't named, such as most elements' outer s, or in no orbital, as between the atoms. Most metals' empty p shells aren't projected on, so their neighbours' counts and shares take in part of that weight.", "The empty d shells of Ba and Sr are projected on for the shares, and not for the counts.", "The d shells of Ba and Sr are wide enough to take in part of the neighbours' states, so their weight in the filled states can be too high.", "These states are calculated without spin–orbit coupling, which would split Ba 5p.", "The remaining notes are on the crystal's structure and ground state.", "The gap in r²SCAN+rVV10 is typically 20 to 30% too narrow, by our tests."], "structure": {"cell": {"a": 4.382, "c": 21.543}, "sites": [["Ba", "3a", 0, 0, 0], ["Sr", "3b", 0, 0, 0.5], ["S", "6c", 0, 0, 0.2453]], "relaxed_in": "r²SCAN+rVV10", "starting_structure": "a calculated one from the Alexandria database"}, "values": {"filled_shells": {"Ba 5p": {"electrons_per_atom": 6.0, "centre_eV": -11.56, "lower_mark_eV": -12.2, "upper_mark_eV": -10.1}, "S 3p": {"electrons_per_atom": 5.5, "centre_eV": -0.92, "lower_mark_eV": -1.7, "upper_mark_eV": -0.4}}, "shares_within_0.3_eV_of_the_valence_band_top_percent": {"S 3p": 91, "Ba 5d": 3, "Sr 4d": 3, "the rest": 3}, "shares_within_0.3_eV_of_the_conduction_band_bottom_percent": {"Ba 5d": 59, "Sr 4d": 37, "S 3p": 2, "the rest": 3}, "shares_of_the_highest_filled_state_percent": {"S 3p": 97, "the rest": 3}, "shares_of_the_lowest_empty_state_percent": {"Ba 5d": 59, "Sr 4d": 38, "the rest": 2}}, "ground_state": {"method": "r²SCAN+rVV10", "program": "our DFT code", "energy_above_hull_meV_per_atom": 13, "magnetic_order": "none"}, "notes_on_the_results": {"notes": ["The highest energy at which Ba 5p holds most of the states is −11.32 eV, and the next band begins 0.35 eV above that."]}, "run_times": {"this_property": ["Our DFT code, r²SCAN+rVV10 single point with density of states, 2 runs (4 atoms, 7×7×7 k-mesh, 15×15×15 k-mesh for the density of states): 8 to 9 s each on 16 vCPUs (AMD EPYC).", "Of these, the runs added for the analysis of the shells (methods run: r²SCAN+rVV10) used 2.1 vCPU-minutes.", "Of these, the runs added for the analysis of the band edges (methods run: r²SCAN+rVV10) used 2.4 vCPU-minutes.", "A calculation may also rest on runs that weren't added for it."]}}